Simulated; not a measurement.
{"formula": "Er3NiSi3", "space_group": "C2/m", "property": "Bader charges", "method": {"name": "r²SCAN, with Bader's analysis of the density", "program": "our DFT code", "known_error": "In our tests on ten compounds of lanthanides with 4f in the core, our DFT code's charge on the lanthanide was 0.03 to 0.08 e higher than VASP's, and no other element's differed by more."}, "notes": ["Sites are numbered by element in the order of the structure's list, and are given only where an element's atoms differ by 0.05 e or more.", "A Bader charge is not an oxidation state: in a salt it's usually smaller, and in an alloy it also counts how the atoms share the space.", "Our own script averages the atoms' charges, and gives any maximum of the density on a bond between two like atoms of a non-metal or metalloid to those atoms.", "Electrons between the atoms, as in an electride, count as an atom's unless the density has a maximum there.", "The remaining notes are on the crystal's structure and ground state.", "Er is calculated as trivalent, with its 4f electrons held in the core, so their moment and levels are left out. Its PAW file is pslibrary's, regenerated with an added f projector that was set by agreement with VASP."], "values": {"mean_charges_e": {"Er": 1.46, "Ni": -0.72, "Si": -1.22}, "charges_of_unlike_sites_e": {"Er1": 1.54, "Er2": 1.4, "Er3": 1.46, "Si1": -0.76, "Si2": -1.48, "Si3": -1.42}, "mean_basin_volumes_Å3": {"Er": 16.3, "Ni": 15.9, "Si": 22.6}}, "structure": {"cell": {"a": 10.215, "b": 4.146, "c": 13.404, "beta": 110.67}, "sites": [["Er", "4i", 0.0306, 0, 0.3807], ["Er", "4i", 0.1011, 0, 0.9213], ["Er", "4i", 0.2479, 0, 0.2279], ["Ni", "4i", 0.2521, 0, 0.598], ["Si", "4i", 0.3613, 0, 0.4572], ["Si", "4i", 0.3849, 0, 0.9235], ["Si", "4i", 0.4527, 0, 0.7634]], "relaxed_in": "r²SCAN", "starting_structure": "a calculated one from the Materials Project"}, "ground_state": {"method": "r²SCAN", "program": "our DFT code", "energy_above_hull_meV_per_atom": 7, "magnetic_order_without_4f_moments": "none"}, "run_times": {"this_property": ["Our DFT code, r²SCAN single point with Bader charges (14 atoms, 400 k-points): 27 s on 16 vCPUs (AMD EPYC)."]}}